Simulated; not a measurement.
{"material": "amorphous Ti₀.₆Si₀.₄O₂ on monolayer MoSe₂", "family": "amorphous insulators on monolayer channels", "design": {"channel": "MoSe2", "host": "Ti", "guest": "Si", "share": 0.4, "nitrogen": 0}, "what": "one periodic stack of amorphous Ti₀.₆Si₀.₄O₂ and monolayer MoSe₂, with two interfaces", "formula": "Mo12Ti26H8O90Se24Si17", "method": "A stack is periodic, with one perfect trigonal prismatic sheet of 12 formula units between the two faces of a film of the insulator. The film was melted and quenched alone by the learned potential PET-MAD, with every mass set to 25 u, and four hydrogens on each face, which extra anions balance (two H₂O in an oxide). Restraints kept it within 21 Å, the anions apart, and each hydrogen on an anion near its face. That potential, with D3's dispersion, laid the sheet on the film and set the stack's height. Then r²SCAN+rVV10 relaxed its atoms for up to about eight steps at Γ, and r²SCAN at one other k-point lined up the sheet and the film's middle by the potentials at their atoms. The insulator's edges are medians over 6 cells of the glass alone, which PET-MAD quenched and r²SCAN relaxed. They are from PBE0 with 1/ε∞ of exact exchange, in one snapshot of PET-MAD's zero-point and 300 K vibrations. The sheet is cut from the 2H crystal, as r²SCAN+rVV10 relaxes that. Its edges are the free sheet's in HSE06, each moved as spin–orbit coupling moves r²SCAN's. The code is our DFT code, but for the crystal, the spin–orbit shifts and the glass's ε∞, which are VASP's.", "check_against_measurements": {"summary": "This method failed its check, against 20 barriers for holes by photoemission on MoS₂ and WS₂ of one or more layers. A change of insulator was 1.31 eV off (root mean square), where 0.5 was allowed and predicting no change gives 1.28. The values were 1.0 eV off, and the worst, one each of TiO₂ and ZnO, 2.5 eV. Three changes of channel on silica were 0.95 eV off, against 0.57. Six conduction edges by internal photoemission were from 0.4 eV too low to 1.4 eV too high. These figures are from before hydrogen was tethered to the anions in the melt. The channel's gap, which the barrier for electrons subtracts, is unchecked, as are the density, the permittivity and the bonds.", "properties": {}}, "caveats": ["The barriers rest on the dipoles of the film's faces, which the potential and the assumed amount of hydrogen set, and the standard errors leave that out. The potential feels no long-range field, and nothing keeps a film unpolarised. So a stack's barriers are for the film's middle, between faces whose own can differ by 2 eV. An insulator that is grown on a sheet may meet it quite differently, and its screening of the sheet's gap isn't included.", "A stack has a gap if r²SCAN gives it over 0.3 eV at its one k-point. The others are averaged in, and the mean is unsound if they are the majority.", "By our own rule, a cell is partly crystallised if its cations' strongest Bragg peak is over half a perfect crystal's. Glassy ones have 0.15 to 0.4 of it, and some lie between.", "The hybrid's gaps of these glasses can miss those of real films by about 2 eV either way. Silica's is 9.9 eV against a measured 8.9 (Afanas'ev and Stesmans, 2000).", "The quick quench leaves defects in some films, such as molecules of water, or silicon with under four anions."], "this_stack": {"electron_barrier_ev": 1.096, "hole_barrier_ev": 3.224, "r2scan_gap_at_one_k_point_ev": 1.453}, "mean_of_all_stacks": {"electron_barrier_ev": 0.652, "hole_barrier_ev": 3.668, "percent_with_a_gap": 93.75}, "partly_crystallised": false, "strongest_bragg_peak_of_the_cations": 0.271, "closest_pair_across_without_hydrogen": {"atoms": "Se–O", "angstrom": 3.08}, "hydrogens_on_no_anion": 0, "oxygens_with_two_or_more_hydrogens": 0, "silicons_with_under_four_anions": 0, "quench_ps": 14.7, "structure_from_learned_potential": {"lattice_angstrom": [[11.46, 0.0, 0.0], [-5.73, 9.924, 0.0], [0.0, 0.0, 26.602]], "sites_fractional": [["Mo", 0.1631, 0.6481, 0.0644], ["Se", 0.83, 0.3151, 0.0021], ["Se", 0.8312, 0.3166, 0.1266], ["Mo", 0.3306, 0.9833, 0.0646], ["Se", 0.9976, 0.6488, 0.0018], ["Se", 0.9969, 0.6486, 0.1266], ["Mo", 0.1632, 0.1485, 0.0642], ["Se", 0.83, 0.8154, 0.0024], ["Se", 0.8315, 0.8154, 0.1272], ["Mo", 0.3304, 0.4834, 0.0642], ["Se", 0.9964, 0.148, 0.0021], ["Se", 0.9985, 0.1498, 0.1267], ["Mo", 0.498, 0.8163, 0.0656], ["Se", 0.1637, 0.4824, 0.0019], ["Se", 0.163, 0.4815, 0.1264], ["Mo", 0.498, 0.3161, 0.0641], ["Se", 0.1638, 0.9818, 0.002], ["Se", 0.1622, 0.9812, 0.1258], ["Mo", 0.6647, 0.6492, 0.0651], ["Se", 0.3308, 0.3161, 0.0022], ["Se", 0.3306, 0.3171, 0.1254], ["Mo", 0.8313, 0.9822, 0.065], ["Se", 0.4992, 0.651, 0.0033], ["Se", 0.4966, 0.648, 0.1273], ["Mo", 0.6639, 0.15, 0.0648], ["Se", 0.3324, 0.8165, 0.0036], ["Se", 0.3283, 0.8156, 0.1266], ["Mo", 0.8309, 0.4822, 0.0642], ["Se", 0.4977, 0.1493, 0.0021], ["Se", 0.4966, 0.1502, 0.1269], ["Mo", 0.9965, 0.8147, 0.0642], ["Se", 0.6646, 0.4835, 0.0021], ["Se", 0.664, 0.4812, 0.1264], ["Mo", 0.9969, 0.3153, 0.0642], ["Se", 0.664, 0.9823, 0.0032], ["Se", 0.6657, 0.9845, 0.1269], ["O", 0.9937, 0.6579, 0.5613], ["O", 0.3434, 0.3484, 0.384], ["O", 0.397, 0.684, 0.7147], ["Ti", 0.7546, 0.2004, 0.4829], ["Ti", 0.4572, 0.8326, 0.6645], ["Ti", 0.6168, 0.0333, 0.5719], ["O", 0.7725, 0.5751, 0.6166], ["O", 0.7509, 0.1592, 0.6095], ["O", 0.0555, 0.1648, 0.2783], ["O", 0.1606, 0.2403, 0.4634], ["O", 0.4426, 0.2779, 0.4721], ["O", 0.1592, 0.5129, 0.5501], ["Si", 0.5165, 0.8401, 0.2871], ["Ti", 0.6354, 0.1175, 0.3591], ["Ti", 0.1181, 0.3667, 0.5116], ["O", 0.626, 0.9286, 0.6934], ["O", 0.3426, 0.0972, 0.7633], ["Ti", 0.8306, 0.9106, 0.5019], ["Si", 0.6705, 0.5481, 0.5698], ["Ti", 0.0119, 0.7635, 0.313], ["Ti", 0.4942, 0.2443, 0.5304], ["O", 0.2893, 0.865, 0.8029], ["Ti", 0.161, 0.0898, 0.2713], ["O", 0.6445, 0.7672, 0.496], ["O", 0.2598, 0.8528, 0.8933], ["O", 0.0545, 0.0227, 0.402], ["Ti", 0.3975, 0.8296, 0.8663], ["Si", 0.7381, 0.922, 0.7281], ["O", 0.4868, 0.965, 0.6162], ["O", 0.9803, 0.6756, 0.4556], ["O", 0.9016, 0.8646, 0.5517], ["O", 0.2776, 0.0261, 0.4109], ["Ti", 0.9475, 0.194, 0.3227], ["Ti", 0.4043, 0.3797, 0.3188], ["Si", 0.2578, 0.9612, 0.5411], ["Si", 0.239, 0.1228, 0.7975], ["O", 0.1575, 0.2792, 0.5599], ["O", 0.5886, 0.9871, 0.3118], ["O", 0.5251, 0.533, 0.4469], ["O", 0.9113, 0.2728, 0.5326], ["O", 0.0074, 0.6146, 0.2893], ["O", 0.2052, 0.5987, 0.3703], ["Ti", 0.0679, 0.0552, 0.6984], ["O", 0.137, 0.9103, 0.4995], ["O", 0.2565, 0.7571, 0.4447], ["O", 0.8855, 0.9848, 0.7047], ["Si", 0.4348, 0.4149, 0.8361], ["O", 0.6208, 0.9978, 0.4932], ["O", 0.0364, 0.3968, 0.3001], ["O", 0.6733, 0.7754, 0.3991], ["O", 0.7401, 0.0002, 0.7822], ["O", 0.268, 0.1558, 0.2176], ["O", 0.8383, 0.0095, 0.3338], ["O", 0.4071, 0.4742, 0.8883], ["O", 0.5922, 0.6294, 0.5754], ["O", 0.4301, 0.5075, 0.7919], ["O", 0.5165, 0.1807, 0.36], ["Si", 0.633, 0.4707, 0.2722], ["O", 0.5802, 0.4239, 0.8427], ["Ti", 0.1694, 0.82, 0.6555], ["Si", 0.5691, 0.7534, 0.5608], ["Si", 0.3735, 0.9757, 0.7562], ["O", 0.2255, 0.6027, 0.2357], ["Ti", 0.3064, 0.8172, 0.3712], ["O", 0.5578, 0.3901, 0.5691], ["O", 0.0574, 0.4616, 0.4549], ["O", 0.3846, 0.6917, 0.8991], ["O", 0.4812, 0.3518, 0.2565], ["O", 0.2834, 0.478, 0.475], ["O", 0.1724, 0.9999, 0.8387], ["Si", 0.3532, 0.0826, 0.3573], ["O", 0.6868, 0.9118, 0.5693], ["Ti", 0.2979, 0.6142, 0.5944], ["Si", 0.5709, 0.6877, 0.4434], ["Ti", 0.095, 0.8986, 0.4287], ["Ti", 0.9233, 0.5031, 0.4393], ["O", 0.0207, 0.2294, 0.3841], ["O", 0.7305, 0.1569, 0.4173], ["Si", 0.034, 0.1388, 0.4289], ["Si", 0.9153, 0.5776, 0.6117], ["Ti", 0.4931, 0.6714, 0.7608], ["O", 0.4254, 0.7275, 0.5352], ["O", 0.3742, 0.9351, 0.5179], ["O", 0.7596, 0.5955, 0.5188], ["O", 0.1575, 0.1957, 0.6553], ["O", 0.8826, 0.4242, 0.6072], ["O", 0.079, 0.9088, 0.2706], ["Si", 0.8901, 0.2915, 0.5944], ["O", 0.4416, 0.7096, 0.4361], ["O", 0.9043, 0.0788, 0.4676], ["Ti", 0.3615, 0.3702, 0.449], ["O", 0.5315, 0.0365, 0.7694], ["O", 0.3234, 0.9472, 0.3263], ["O", 0.4683, 0.9377, 0.4038], ["O", 0.3739, 0.7474, 0.3161], ["O", 0.1126, 0.929, 0.6891], ["O", 0.0323, 0.7323, 0.8409], ["O", 0.0107, 0.6622, 0.6588], ["Si", 0.1792, 0.8641, 0.8453], ["O", 0.741, 0.42, 0.2759], ["O", 0.7822, 0.3704, 0.4717], ["O", 0.2951, 0.1624, 0.3219], ["O", 0.334, 0.12, 0.5549], ["O", 0.2619, 0.7171, 0.6354], ["O", 0.8771, 0.4765, 0.3734], ["Ti", 0.2383, 0.5905, 0.4362], ["Ti", 0.9326, 0.7356, 0.5163], ["O", 0.2719, 0.4634, 0.6293], ["O", 0.9039, 0.8419, 0.4597], ["Ti", 0.7511, 0.8289, 0.3386], ["O", 0.4748, 0.8398, 0.2283], ["O", 0.6168, 0.7779, 0.2907], ["Si", 0.598, 0.9693, 0.8047], ["O", 0.195, 0.8915, 0.5949], ["O", 0.1273, 0.1221, 0.7618], ["O", 0.5832, 0.5025, 0.3267], ["Si", 0.1539, 0.3089, 0.6198], ["O", 0.6219, 0.1862, 0.5319], ["O", 0.7972, 0.2324, 0.3219], ["O", 0.0068, 0.2942, 0.6287], ["O", 0.4873, 0.7292, 0.6198], ["O", 0.3188, 0.2595, 0.8291], ["O", 0.8538, 0.7511, 0.3289], ["O", 0.1059, 0.7971, 0.3731], ["O", 0.3153, 0.4644, 0.2981], ["O", 0.5645, 0.988, 0.8634], ["O", 0.3335, 0.8976, 0.7035], ["Ti", 0.8871, 0.4344, 0.31], ["Ti", 0.2145, 0.5441, 0.2991], ["O", 0.6716, 0.763, 0.7446], ["Ti", 0.4491, 0.8698, 0.4727], ["O", 0.491, 0.8017, 0.8064], ["O", 0.6947, 0.6031, 0.2359], ["H", 0.6621, 0.6636, 0.2449], ["H", 0.5461, 0.8851, 0.204], ["H", 0.302, 0.6875, 0.2248], ["H", 0.3601, 0.2322, 0.2258], ["H", 0.9635, 0.74, 0.8231], ["H", 0.3936, 0.4222, 0.9187], ["H", 0.6003, 0.3705, 0.8204], ["H", 0.3974, 0.6124, 0.8958]]}, "structure_after_r2scan": {"lattice_angstrom": [[11.46, 0.0, 0.0], [-5.73, 9.924, 0.0], [0.0, 0.0, 26.602]], "sites_fractional": [["Mo", 0.198, 0.6515, 0.0563], ["Se", 0.8648, 0.318, 0.9952], ["Se", 0.8658, 0.3196, 0.1199], ["Mo", 0.3654, 0.987, 0.0571], ["Se", 0.0316, 0.6521, 0.9941], ["Se", 0.033, 0.6523, 0.1196], ["Mo", 0.198, 0.1518, 0.0576], ["Se", 0.8649, 0.819, 0.9953], ["Se", 0.8665, 0.8183, 0.1203], ["Mo", 0.3658, 0.4871, 0.0571], ["Se", 0.0312, 0.151, 0.9951], ["Se", 0.0329, 0.1525, 0.1206], ["Mo", 0.5329, 0.819, 0.0581], ["Se", 0.1977, 0.4841, 0.9945], ["Se", 0.1986, 0.486, 0.1195], ["Mo", 0.5336, 0.3195, 0.0573], ["Se", 0.1983, 0.9864, 0.9947], ["Se", 0.1981, 0.9848, 0.1197], ["Mo", 0.6989, 0.652, 0.058], ["Se", 0.3659, 0.3188, 0.9956], ["Se", 0.3664, 0.3207, 0.1192], ["Mo", 0.8658, 0.9856, 0.0581], ["Se", 0.5341, 0.6543, 0.9955], ["Se", 0.5318, 0.6517, 0.1206], ["Mo", 0.698, 0.1521, 0.0579], ["Se", 0.3688, 0.8211, 0.9955], ["Se", 0.3626, 0.818, 0.1189], ["Mo", 0.8658, 0.4861, 0.0571], ["Se", 0.5329, 0.1528, 0.9947], ["Se", 0.531, 0.1524, 0.1203], ["Mo", 0.0324, 0.8186, 0.057], ["Se", 0.6992, 0.4865, 0.9948], ["Se", 0.6996, 0.4851, 0.1201], ["Mo", 0.0321, 0.3181, 0.0574], ["Se", 0.6993, 0.9857, 0.9957], ["Se", 0.6986, 0.9858, 0.1207], ["O", 0.9842, 0.6583, 0.5615], ["O", 0.3357, 0.3442, 0.3857], ["O", 0.3873, 0.6814, 0.7165], ["Ti", 0.7445, 0.2008, 0.485], ["Ti", 0.4483, 0.8303, 0.6679], ["Ti", 0.6079, 0.0335, 0.5749], ["O", 0.7634, 0.5783, 0.6169], ["O", 0.7419, 0.1603, 0.6124], ["O", 0.0514, 0.1692, 0.2817], ["O", 0.1554, 0.2375, 0.4657], ["O", 0.4373, 0.2778, 0.4733], ["O", 0.1515, 0.5113, 0.5516], ["Si", 0.5115, 0.8423, 0.2884], ["Ti", 0.6316, 0.1227, 0.36], ["Ti", 0.1087, 0.364, 0.5133], ["O", 0.618, 0.9256, 0.6958], ["O", 0.3299, 0.0877, 0.7651], ["Ti", 0.821, 0.9126, 0.5031], ["Si", 0.6594, 0.5483, 0.5705], ["Ti", 0.0054, 0.7658, 0.3144], ["Ti", 0.4842, 0.2431, 0.5324], ["O", 0.2761, 0.8556, 0.8056], ["Ti", 0.1544, 0.0917, 0.272], ["O", 0.6334, 0.7692, 0.4978], ["O", 0.2465, 0.8455, 0.8956], ["O", 0.0456, 0.0221, 0.4036], ["Ti", 0.3834, 0.8189, 0.8716], ["Si", 0.7268, 0.9167, 0.7322], ["O", 0.476, 0.9619, 0.6185], ["O", 0.9717, 0.6801, 0.4564], ["O", 0.8927, 0.8664, 0.553], ["O", 0.2697, 0.0271, 0.4122], ["Ti", 0.9429, 0.1965, 0.3254], ["Ti", 0.3989, 0.3824, 0.3204], ["Si", 0.2476, 0.9638, 0.5426], ["Si", 0.2293, 0.1158, 0.7998], ["O", 0.147, 0.2777, 0.5621], ["O", 0.5826, 0.9874, 0.3151], ["O", 0.5149, 0.5341, 0.449], ["O", 0.9017, 0.2732, 0.535], ["O", 0.0022, 0.6165, 0.2914], ["O", 0.199, 0.6012, 0.3722], ["Ti", 0.0578, 0.0533, 0.7012], ["O", 0.1266, 0.9122, 0.5011], ["O", 0.2469, 0.7586, 0.4468], ["O", 0.8748, 0.9787, 0.7088], ["Si", 0.4276, 0.4086, 0.8369], ["O", 0.6134, 0.9998, 0.4959], ["O", 0.0307, 0.3994, 0.303], ["O", 0.6637, 0.7767, 0.401], ["O", 0.7281, 0.994, 0.786], ["O", 0.2551, 0.1581, 0.2173], ["O", 0.8322, 0.0118, 0.3372], ["O", 0.4009, 0.4672, 0.8893], ["O", 0.5788, 0.6276, 0.5756], ["O", 0.4165, 0.4989, 0.7928], ["O", 0.5101, 0.1835, 0.3619], ["Si", 0.6264, 0.4715, 0.2739], ["O", 0.5766, 0.4259, 0.8421], ["Ti", 0.1614, 0.8201, 0.6573], ["Si", 0.558, 0.7537, 0.5624], ["Si", 0.3617, 0.9666, 0.7597], ["O", 0.2226, 0.6052, 0.2371], ["Ti", 0.3001, 0.8181, 0.3726], ["O", 0.5475, 0.39, 0.5708], ["O", 0.0461, 0.4639, 0.4573], ["O", 0.3455, 0.6601, 0.893], ["O", 0.4739, 0.3536, 0.2587], ["O", 0.2714, 0.4758, 0.4756], ["O", 0.159, 0.9912, 0.8399], ["Si", 0.3468, 0.0848, 0.3587], ["O", 0.6757, 0.9112, 0.572], ["Ti", 0.2879, 0.613, 0.5966], ["Si", 0.5604, 0.689, 0.4451], ["Ti", 0.0882, 0.8988, 0.4299], ["Ti", 0.9123, 0.5046, 0.4419], ["O", 0.0158, 0.2335, 0.3872], ["O", 0.7223, 0.1576, 0.4193], ["Si", 0.0281, 0.1396, 0.4307], ["Si", 0.9061, 0.58, 0.6121], ["Ti", 0.4793, 0.6652, 0.7642], ["O", 0.4145, 0.73, 0.5371], ["O", 0.3658, 0.9416, 0.5187], ["O", 0.748, 0.596, 0.5193], ["O", 0.144, 0.1942, 0.6576], ["O", 0.8713, 0.4256, 0.6083], ["O", 0.0726, 0.9108, 0.2723], ["Si", 0.8803, 0.2931, 0.5964], ["O", 0.4311, 0.7108, 0.4378], ["O", 0.8991, 0.0826, 0.4697], ["Ti", 0.354, 0.3691, 0.4504], ["O", 0.5191, 0.0274, 0.7733], ["O", 0.3187, 0.9492, 0.3281], ["O", 0.4591, 0.9388, 0.4068], ["O", 0.3681, 0.7496, 0.3174], ["O", 0.1066, 0.9299, 0.6909], ["O", 0.0197, 0.7224, 0.8442], ["O", 0.0011, 0.6637, 0.6595], ["Si", 0.1656, 0.8553, 0.8476], ["O", 0.7329, 0.4191, 0.2789], ["O", 0.7721, 0.3712, 0.4744], ["O", 0.2882, 0.1624, 0.3227], ["O", 0.3209, 0.1223, 0.5568], ["O", 0.2512, 0.7145, 0.6375], ["O", 0.871, 0.4772, 0.3758], ["Ti", 0.227, 0.5909, 0.4385], ["Ti", 0.9211, 0.7367, 0.5172], ["O", 0.2639, 0.4624, 0.6313], ["O", 0.8908, 0.842, 0.461], ["Ti", 0.7449, 0.831, 0.3409], ["O", 0.4734, 0.847, 0.2298], ["O", 0.6115, 0.7796, 0.2928], ["Si", 0.5854, 0.9611, 0.8091], ["O", 0.187, 0.8903, 0.5961], ["O", 0.1191, 0.1201, 0.7641], ["O", 0.577, 0.5054, 0.3284], ["Si", 0.1435, 0.3085, 0.622], ["O", 0.6127, 0.1868, 0.5346], ["O", 0.7922, 0.2348, 0.3237], ["O", 0.9982, 0.2983, 0.6307], ["O", 0.4766, 0.727, 0.6218], ["O", 0.3142, 0.2521, 0.8311], ["O", 0.8484, 0.7531, 0.3324], ["O", 0.1006, 0.7983, 0.3741], ["O", 0.3091, 0.4675, 0.3012], ["O", 0.5522, 0.9772, 0.8677], ["O", 0.3239, 0.8916, 0.706], ["Ti", 0.8821, 0.437, 0.3119], ["Ti", 0.2085, 0.5475, 0.3006], ["O", 0.6584, 0.7576, 0.7487], ["Ti", 0.4397, 0.8722, 0.4744], ["O", 0.4778, 0.7945, 0.8095], ["O", 0.6923, 0.603, 0.2373], ["H", 0.6557, 0.6621, 0.2423], ["H", 0.5454, 0.8908, 0.2056], ["H", 0.2938, 0.6906, 0.224], ["H", 0.3479, 0.2336, 0.224], ["H", 0.9473, 0.7235, 0.8265], ["H", 0.3958, 0.4204, 0.9206], ["H", 0.6083, 0.3901, 0.8162], ["H", 0.3723, 0.5893, 0.8925]]}, "definitions": "The barrier for holes is the channel's valence edge less the insulator's, and that for electrons is the insulator's conduction edge less the channel's. By our own rule, the glass's valence edge passes over one filled level for every 20 anions, which in oxides usually puts it 0.2 to 0.7 eV under the highest, and with nitrogen can put it further. Its conduction edge passes over up to as many empty levels that are spread over fewer than ten atoms.", "run_times": ["r²SCAN and HSE06 on the channel in our DFT code, 2 runs (3 to 12 atoms): 10 to 58 s each on 16 vCPUs (AMD EPYC).", "melt, quench and vibrations of the glass with PET-MAD, 6 runs (105 atoms): 3,016 to 3,149 s each on 4 vCPUs (AMD EPYC).", "r²SCAN relaxation of the glass in our DFT code, 6 runs (105 atoms): 225 to 812 s each on 16 vCPUs (AMD EPYC, Intel Xeon).", "levels of the glass in our DFT code, once with HSE06 and twice with dielectric-dependent PBE0, 6 runs (105 atoms): 251 to 456 s each on 16 vCPUs (AMD EPYC, Intel Xeon).", "melt and quench of the film with PET-MAD, 16 runs (141 atoms): 1,020 to 3,281 s each on 4 vCPUs (AMD EPYC, Intel Xeon).", "relaxation of the sheet on the film with PET-MAD and D3, 16 runs (177 atoms): 425 to 999 s each on 4 vCPUs (AMD EPYC).", "r²SCAN+rVV10 relaxation of the stack in our DFT code, 16 runs (177 atoms): 89 to 363 s each on 16 vCPUs (AMD EPYC, Intel Xeon)."]}